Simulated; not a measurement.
{"formula": "PdP3", "space_group": "Im-3", "property": "phonon spectrum", "method": {"name": "harmonic phonons by finite displacements in r²SCAN", "program": "The DFT code for the forces and phonopy 4.13 for the interpolation, with our own scripts for the force constants and sums", "known_error": "In our tests on crystals that r²SCAN makes metals without moments, the entropy at 298 K was typically 2% from the measured one and at worst 13% too low (13 crystals), the highest optical frequency at Γ, without any longitudinal shift, typically 4% and at worst 14% (14), and the zone's boundary wasn't tested."}, "notes": ["The force constants are from frozen waves at 3 distinct wavevectors, on a superlattice that is at least 14 Å across.", "The electrons are smeared by 0.15 eV, which weakens any anomaly that comes from the Fermi surface.", "The sums over the modes are given whether or not the crystal survives to each temperature, and leave out anharmonicity, thermal expansion and the electrons' part.", "The k-points can move a metal's low modes far: in our tests a denser mesh raised one by half in one metal, and made a large imaginary one real in another.", "An instability that the Fermi surface causes between the calculated wavevectors could be missed, as could a weak one to a uniform strain.", "The Debye temperature is that of a Debye spectrum with the same mean frequency, and can lie far from the usual one, which rests on the sound waves.", "The dispersion's lines are in the reciprocal axes of the conventional cell, and run from Γ up to the wave that doubles the primitive cell. A point with * is interpolated, which is least sure for the lowest branches, and can make a real mode imaginary."], "structure": {"cell": {"a": 8.181}, "sites": [["Pd", "8c", 0.25, 0.25, 0.25], ["P", "24g", 0, 0.1346, 0.3638]], "relaxed_in": "r²SCAN", "starting_structure": "a calculated one from the Materials Project"}, "values": {"has_imaginary_modes": false, "highest_frequency_cm-1": 459, "optical_frequencies_at_gamma_cm-1": [131, 140, 140, 144, 144, 144, 146, 146, 146, 179, 179, 179, 189, 189, 189, 222, 222, 222, 254, 254, 254, 257, 257, 257, 264, 264, 264, 322, 336, 336, 336, 347, 347, 376, 376, 399, 399, 399, 418, 418, 418, 430, 432, 432, 444], "frequencies_at_zone_boundary_cm-1": {"N": [81, 90, 96, 106, 126, 132, 132, 135, 140, 146, 148, 152, 162, 176, 185, 187, 187, 200, 202, 202, 205, 253, 259, 261, 263, 266, 275, 277, 300, 301, 304, 305, 310, 325, 355, 367, 395, 399, 401, 403, 410, 414, 416, 419, 421, 433, 438, 441], "H": [95, 95, 95, 125, 125, 125, 153, 153, 153, 153, 153, 153, 160, 161, 161, 167, 167, 167, 216, 216, 216, 274, 274, 274, 275, 275, 275, 302, 302, 302, 315, 315, 315, 316, 316, 381, 381, 389, 405, 405, 405, 411, 411, 411, 412, 434, 434, 459]}, "dispersion_cm-1": {"(ζ, 0, 0)": {"ζ = 0": [0, 0, 0, 131, 140, 140, 144, 144, 144, 146, 146, 146, 179, 179, 179, 189, 189, 189, 222, 222, 222, 254, 254, 254, 257, 257, 257, 264, 264, 264, 322, 336, 336, 336, 347, 347, 376, 376, 399, 399, 399, 418, 418, 418, 430, 432, 432, 444], "ζ = 1/2*": [62, 71, 111, 116, 124, 125, 130, 140, 144, 146, 147, 151, 170, 174, 176, 182, 188, 200, 202, 204, 217, 256, 260, 263, 264, 269, 275, 277, 285, 291, 310, 320, 323, 328, 335, 379, 383, 395, 402, 408, 408, 410, 412, 413, 424, 433, 434, 446], "ζ = 1": [95, 95, 95, 125, 125, 125, 153, 153, 153, 153, 153, 153, 160, 161, 161, 167, 167, 167, 216, 216, 216, 274, 274, 274, 275, 275, 275, 302, 302, 302, 315, 315, 315, 316, 316, 381, 381, 389, 405, 405, 405, 411, 411, 411, 412, 434, 434, 459]}, "(ζ, ζ, 0)": {"ζ = 0": [0, 0, 0, 131, 140, 140, 144, 144, 144, 146, 146, 146, 179, 179, 179, 189, 189, 189, 222, 222, 222, 254, 254, 254, 257, 257, 257, 264, 264, 264, 322, 336, 336, 336, 347, 347, 376, 376, 399, 399, 399, 418, 418, 418, 430, 432, 432, 444], "ζ = 1/4*": [47, 51, 87, 119, 132, 132, 134, 141, 141, 145, 147, 149, 175, 181, 182, 185, 186, 189, 212, 215, 215, 254, 257, 258, 258, 264, 267, 268, 276, 280, 314, 320, 326, 333, 353, 361, 384, 389, 400, 407, 409, 411, 415, 415, 431, 434, 436, 437], "ζ = 1/2": [81, 90, 96, 106, 126, 132, 132, 135, 140, 146, 148, 152, 162, 176, 185, 187, 187, 200, 202, 202, 205, 253, 259, 261, 263, 266, 275, 277, 300, 301, 304, 305, 310, 325, 355, 367, 395, 399, 401, 403, 410, 414, 416, 419, 421, 433, 438, 441]}, "(ζ, ζ, ζ)": {"ζ = 0": [0, 0, 0, 131, 140, 140, 144, 144, 144, 146, 146, 146, 179, 179, 179, 189, 189, 189, 222, 222, 222, 254, 254, 254, 257, 257, 257, 264, 264, 264, 322, 336, 336, 336, 347, 347, 376, 376, 399, 399, 399, 418, 418, 418, 430, 432, 432, 444], "ζ = 1/2*": [101, 101, 112, 112, 112, 122, 122, 122, 143, 151, 151, 151, 172, 172, 186, 186, 186, 197, 200, 200, 200, 257, 257, 257, 267, 267, 267, 288, 288, 299, 299, 299, 318, 348, 348, 348, 401, 401, 401, 407, 407, 416, 416, 416, 433, 438, 438, 438], "ζ = 1": [95, 95, 95, 125, 125, 125, 153, 153, 153, 153, 153, 153, 160, 161, 161, 167, 167, 167, 216, 216, 216, 274, 274, 274, 275, 275, 275, 302, 302, 302, 315, 315, 315, 316, 316, 381, 381, 389, 405, 405, 405, 411, 411, 411, 412, 434, 434, 459]}}, "density_of_states": {"bin_width_cm-1": 25, "percent_of_modes": [0, 0, 1, 3, 6, 11, 6, 9, 6, 0, 12, 6, 7, 4, 2, 5, 13, 7, 0]}, "mean_frequency_cm-1": 262, "mean_frequency_by_element_cm-1": {"Pd": 152, "P": 299}, "debye_temperature_of_the_mean_frequency_K": 503, "widest_gap_cm-1": 31, "branch_groups": [{"branches": 21, "range_cm-1": [0, 222], "kinetic_energy_percent": {"Pd": 52, "P": 48}}, {"branches": 27, "range_cm-1": [253, 459], "kinetic_energy_percent": {"P": 96}}], "zero_point_energy_meV_per_atom": 48.8, "vibrational_free_energy_meV_per_atom": {"50 K": 49, "100 K": 47, "200 K": 36, "298 K": 16, "600 K": -86, "1000 K": -278}, "vibrational_entropy_J_per_K_mol_atoms": {"50 K": 1.2, "100 K": 5.6, "200 K": 15.6, "298 K": 23.6, "600 K": 39.7, "1000 K": 52.2}, "isochoric_heat_capacity_J_per_K_mol_atoms": {"50 K": 3.2, "100 K": 10.1, "200 K": 18.4, "298 K": 21.5, "600 K": 24.0, "1000 K": 24.6}, "isochoric_specific_heat_at_298_K_J_per_g_K": 0.432, "mean_on_site_force_constant_N_per_m": {"Pd": 164, "P": 182}, "rms_displacement_along_one_axis_at_298_K_Å": {"Pd": 0.068, "P": 0.074}, "rms_displacement_along_one_axis_at_0_K_Å": {"Pd": 0.034, "P": 0.047}}, "ground_state": {"method": "r²SCAN", "program": "dft", "energy_above_hull_meV_per_atom": 81, "magnetic_order": "none"}, "notes_on_the_results": {"notes": ["The zone's boundary is listed only where a wave doubles the cell. The softest mode there has 60% of its kinetic energy on Pd and 40% on P, and moves the atoms mostly across the wavevector. Pd moves furthest."]}, "run_times": {"this_property": ["r²SCAN single point (16 atoms, 432 k-points): 22 s on 4 vCPUs (AMD EPYC).", "r²SCAN single point, 23 runs: from 32 s (16 atoms, 432 k-points) to 1.8 min (32 atoms, 216 k-points) on 16 vCPUs (AMD EPYC), summing to 29 min.", "phonopy, phonon spectrum and thermal properties from given force constants (16 atoms): 2 s on 4 vCPUs (AMD EPYC).", "phonopy, phonon density of states from given force constants (16 atoms): 1 s on 4 vCPUs (AMD EPYC).", "phonopy, phonon dispersion from given force constants (16 atoms): 2 s on 4 vCPUs (AMD EPYC).", "Together these used 7.9 vCPU-hours."]}}